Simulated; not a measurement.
{"formula": "Na2Co(CO3)2", "space_group": "P-1", "property": "orbital make-up of the electronic states", "method": {"name": "r²SCAN+U (U = 2.3 eV on Co), with Löwdin's projections of the states", "program": "our DFT code", "known_error": "In our tests on eleven compounds of Cr to Ni, VASP's U, which acts on other orbitals than our DFT code's, gave the d states 1 to 9 points more of the valence edge, in one made the lowest empty state another band's, and moved the d states' centre up by up to 0.4 eV and the anion's p down by up to 0.6 in the five where those were compared, while another choice of orbitals often changes a share by 10 to 60% of itself."}, "notes": ["Our DFT code projects the states on free atoms' orbitals, made orthogonal by Löwdin's method, and our own script averages over energy, so counts and shares are approximate.", "A shell's centre is the mean energy of the middle 80% of its filled states, over all its element's atoms, and its marks are the means around their 10% and 90% points. Its count includes its share of the bonds, so a formally empty shell has one too.", "What a shell has below the lowest energy that is counted, as in the 2s bands of N, O and F, is left out, so its count can be short.", "Energies are from the valence-band top, and states are counted down to −12 eV. A shell may have gaps between its marks, so its centre is a mean and needn't be a level. Weight in a distant band can pull a mark far out, and the centre too.", "The U lowers the filled states of the shell that it acts on and raises the empty ones, so these figures depend on its size.", "The shares of the highest filled and the lowest empty state are means over any states that are degenerate with them. Those within 0.3 eV can differ, since a flatter band nearby can outweigh that state.", "The rest of the states lies in shells that aren't named, such as most elements' outer s, or in no orbital, as between the atoms. Most metals' empty p shells aren't projected on, so their neighbours' counts and shares take in part of that weight.", "The remaining notes are on the crystal's structure and ground state.", "The crystal's structure is within 0.1 Å of space group R-3.", "In our tests on oxides, the gap in r²SCAN with a U missed measured ones by 0.5 eV on average, and was about as often too wide as too narrow.", "r²SCAN+U can choose the wrong magnetic order, or give one to a crystal that really has none.", "With a U, an order of the d orbitals can distort a crystal far more than it really does."], "caution": "The crystal's structure or ground state is in some doubt; see the notes after the results.", "structure": {"cell": {"a": 4.921, "b": 4.924, "c": 6.124, "alpha": 66.76, "beta": 66.67, "gamma": 60.18}, "sites": [["Na", "2i", 0.1938, 0.1939, 0.4183], ["Co", "1a", 0, 0, 0], ["C", "2i", 0.4099, 0.4112, 0.7706], ["O", "2i", 0.187, 0.3508, 0.7648], ["O", "2i", 0.3013, 0.8105, 0.2347], ["O", "2i", 0.3498, 0.6997, 0.7652]], "relaxed_in": "r²SCAN+U (U = 2.3 eV on Co)", "starting_structure": "a calculated one, made by putting other elements into a structure from the Materials Project or the Crystallography Open Database and relaxing it with the learned potential PET-OMat"}, "values": {"filled_shells": {"Co 3d": {"electrons_per_atom": 7.2, "centre_eV": -2.48, "lower_mark_eV": -5.3, "upper_mark_eV": -0.3}, "C 2p": {"electrons_per_atom": 1.4, "centre_eV": -6.62, "lower_mark_eV": -7.3, "upper_mark_eV": -5.0}, "O 2p": {"electrons_per_atom": 4.9, "centre_eV": -3.73, "lower_mark_eV": -7.8, "upper_mark_eV": -0.9}}, "shares_within_0.3_eV_of_the_valence_band_top_percent": {"Co 3d": 55, "O 2p": 44, "the rest": 1}, "shares_within_0.3_eV_of_the_conduction_band_bottom_percent": {"Co 3d": 95, "O 2p": 3, "C 2p": 1, "the rest": 1}, "shares_of_the_highest_filled_state_percent": {"O 2p": 55, "Co 3d": 44, "the rest": 1}, "shares_of_the_lowest_empty_state_percent": {"Co 3d": 94, "O 2p": 3, "C 2p": 2, "the rest": 2}}, "ground_state": {"method": "r²SCAN+U", "program": "our DFT code", "energy_above_hull_meV_per_atom": 3, "magnetic_order": "antiferromagnetic"}, "notes_on_the_results": {"notes": ["The remaining notes are on the crystal's structure and ground state.", "The crystal's relaxation began in space group R-3 with 11 atoms in the primitive cell, and didn't keep that symmetry.", "The electrons with a U may settle in several states, and this is the lowest that a search found in this cell."]}, "run_times": {"this_property": ["Our DFT code, r²SCAN+U single point with density of states (22 atoms, 100 k-points, 880-point k-mesh for the density of states, spin-polarised): 3.2 min on 16 vCPUs (Intel Xeon)."]}}